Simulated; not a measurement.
{"title": "Si₂H₆(g) → SiH₃* + SiH₃*, at the two atoms of one dimer (bare Ge and bare Si) on otherwise H-covered Ge(001)-2×1", "sort": "dissociative adsorption", "process": "epitaxy on Ge from the vapour, or its doping, pretreatment or contamination", "equation": "Si₂H₆(g) → SiH₃* + SiH₃*", "surface": "H-covered Ge(001)-2×1: rows of dimers, eight to a cell. Each dangling bond bears H, except at the reacting site. The site is the two atoms of one dimer (Ge and Si), which are bare. What it costs to uncover a site isn't counted. In the equation, * marks a group on the surface.", "molecules": ["disilane"], "series": [{"series": "dissociative adsorption, as the site's atoms change (reaction: Si₂H₆(g) → SiH₃* + SiH₃*; crystal: Ge; face: (001)-2×1; cover of the other sites: H; site: the two atoms of one dimer)", "what_changes": "the site's atoms", "here": "at the two atoms of one dimer (bare Ge and bare Si)"}, {"series": "dissociative adsorption, as the reaction changes (crystal: Ge; face: (001)-2×1; cover of the other sites: H; at the two atoms of one dimer (bare Ge and bare Si))", "what_changes": "the reaction", "here": "Si₂H₆(g) → SiH₃* + SiH₃*"}], "method": {"slab": "The slab has 7 atomic layers, and was built at the bulk's r²SCAN+rVV10 lattice constants. Its lowest two layers are held, as is the underside's ending of H. The top's reconstruction and cover were chosen, and weren't tested against others. For this record DFT relaxed all but the 64 held atoms of the slab's 158 (Ge₁₁₁SiH₄₆), in a periodic cell of 16.00 by 16.00 Å at 90° (2.56 nm²) that is 27.5 Å high.", "dft": "Plane-wave PAW DFT in our DFT code, with a cutoff of 510 eV (around which the plane waves fade out), the single k-point (0.25, 0.25), Gaussian smearing of 0.02 eV and a dipole correction. Each gas is one molecule in a box, at the same cutoff. Structures were converged on r²SCAN+rVV10's own forces, to 0.03 eV/Å unless a doubt says otherwise, by our optimiser, in which a learned potential only chooses the next point. Each energy is then a single point with a search for lower electronic states, magnetic ones included. The values in HSE06-D3(BJ), rev-vdW-DF2 and RPBE are such single points on r²SCAN+rVV10's structures, and not those methods' own minima or saddles. RPBE has no dispersion term, so can put a state that dispersion binds, as it does a large adsorbed molecule, far too high.", "search": "Paths were searched with the potential PET-MAD (PET-MAD-S 1.6, learned from r²SCAN without spin), with D3(BJ) added. From 2 choices of reacting atoms it relaxed 104 poses with the bonds half made, tried to climb from 18 of them to saddles, and drove the bonds from 10 other starts, and found 11 paths, repeats included. The choices were of these sorts: SiH₃ goes to the Ge atom and SiH₃ to the Si atom; SiH₃ goes to the Si atom and SiH₃ to the Ge atom. 5 of the lowest paths were then tried in DFT. The record gives one that runs downhill from the gas if there is one, and otherwise the lowest, preferring those without side reactions. Each saddle has a negative curvature in DFT, and was followed down on both sides. A lower path, or another reaction altogether, may exist. Any barrier between the gas and the path's start wasn't searched for in DFT.", "clusters": "A value “on a cluster” is the slab's in HSE06-D3(BJ), plus the named method's less HSE06-D3(BJ)'s on H18Ge8Si3, which is cut from each structure around the reacting atoms, with H on its 12 cut bonds. A gas is its own cluster. Those runs are our DFT code's, all-electron and scalar-relativistic, with the functionals in x2c-TZVPPall with added diffuse functions, and with no counterpoise correction. Whatever the cluster leaves out, such as most of a molecule's binding by dispersion, stays the hybrid's. As a test of the cut, the change from r²SCAN+rVV10 to HSE06-D3(BJ) in the barrier differs by 0.07 eV between cluster and slab, or 11% of that value.", "zero_point_terms": "They are harmonic, from the vibrations of 14 atoms at and around the reacting bonds, with all the others held. Each is for r²SCAN+rVV10's own states, and needn't suit a method whose value is between others.", "warnings": "The optimiser's points go through the program's interface for dynamics, which can warn of a trajectory's energy whenever the search jumps to an unrelated structure. A real change of electronic state at a given structure shows against its single point, and is then listed as a doubt."}, "known_errors": ["This sort of step missed our check against measurements. Against 3 measured activation energies of hydrides' and HCl's sticking on Si(001) and Ge(001), with zero-point terms added and the lowest of our mechanisms for each, r²SCAN+rVV10 was off by 0.33 eV on average (98% of their mean size), and too low in each. On the same structures the error was 0.26 eV (77%) in HSE06-D3(BJ), 0.21 eV (62%) in rev-vdW-DF2, 0.19 eV (57%) in RPBE. An apparent activation energy of sticking is only a rough measure of the saddle's energy from the gas.", "In 94 random steps of this kind, a second search with two to four times the tries found a path more than 0.1 eV lower, or one with no barrier, in 6, where barriers averaged 1.0 eV. Six slower ones hadn't ended, and neither search can find a mechanism that wasn't among its routes.", "On our structures, mostly of non-metals, VASP's single points repeated 133 of r²SCAN+rVV10's barriers to 0.008 eV on average (1% of their mean size), and 159 reaction energies to 0.012 eV (1%). A finer k-mesh moved such values by under 0.01 eV on average (under 1%), and by 0.17 eV at most.", "Energies are electronic ones, extrapolated to no smearing, with no zero-point, thermal or entropy terms and no spin–orbit coupling. They hold for this slab and coverage, and the slab's size wasn't varied for this case."], "reacting_bonds": {"site_and_mechanism": "SiH₃ goes to the Ge atom and SiH₃ to the Si atom", "bonds_to_form": ["Si159–Ge11", "Si160–Si12"], "bonds_to_break": ["Si159–Si160"]}, "outcome": "One saddle was found on the path.", "values": [{"quantity": "barrier", "definition": "The energy of the saddle less that of the adsorbed complex. The path itself starts 0.04 eV above the latter, and no barrier between those two was calculated.", "eV": {"r²SCAN+rVV10": 0.66, "HSE06-D3(BJ)": 0.74, "rev-vdW-DF2": 0.75, "RPBE": 0.55, "ωB97M-V on a cluster": 0.99}, "agreement": "The slab's 3 methods with dispersion span 0.09 eV, or 14% of r²SCAN+rVV10's value.", "zero_point_term_to_add_eV": {"r²SCAN+rVV10": -0.06}}, {"quantity": "saddle's energy from the gas", "definition": "The energy of the saddle less that of the reactants apart. It's negative where the saddle lies below the gas's level.", "eV": {"r²SCAN+rVV10": 0.13, "HSE06-D3(BJ)": 0.03, "rev-vdW-DF2": 0.27, "RPBE": 0.8, "ωB97M-V on a cluster": 0.33}, "agreement": "The slab's 3 methods with dispersion agree on the sign, and span 0.24 eV, or 185% of r²SCAN+rVV10's value. RPBE, without dispersion, has the same sign as r²SCAN+rVV10.", "zero_point_term_to_add_eV": {"r²SCAN+rVV10": -0.04}}, {"quantity": "reverse barrier", "definition": "The energy of the saddle less that of the path's end.", "eV": {"r²SCAN+rVV10": 2.49, "HSE06-D3(BJ)": 2.58, "rev-vdW-DF2": 2.29, "RPBE": 2.26, "ωB97M-V on a cluster": 2.83}, "agreement": "The slab's 3 methods with dispersion span 0.29 eV, or 12% of r²SCAN+rVV10's value.", "zero_point_term_to_add_eV": {"r²SCAN+rVV10": -0.08}}, {"quantity": "largest rise", "definition": "Each method's own largest rise from one state to a later one, between the reactants and the products, among the states that it calculated. In r²SCAN+rVV10 it's from the adsorbed complex to the saddle.", "eV": {"r²SCAN+rVV10": 0.66, "HSE06-D3(BJ)": 0.74, "rev-vdW-DF2": 0.75, "RPBE": 0.8, "ωB97M-V on a cluster": 0.99}, "agreement": "The slab's 3 methods with dispersion span 0.09 eV, or 14% of r²SCAN+rVV10's value.", "zero_point_term_to_add_eV": {"r²SCAN+rVV10": -0.06}}, {"quantity": "adsorption energy", "definition": "The energy of the adsorbed complex less that of the reactants apart. It's negative where the gas binds, before it reacts. Only places near the reacting sites were searched.", "eV": {"r²SCAN+rVV10": -0.53, "HSE06-D3(BJ)": -0.7, "rev-vdW-DF2": -0.48, "RPBE": 0.25, "ωB97M-V on a cluster": -0.65}, "agreement": "The slab's 3 methods with dispersion agree on the sign, and span 0.22 eV, or 42% of r²SCAN+rVV10's value. RPBE, without dispersion, has the opposite sign to r²SCAN+rVV10.", "zero_point_term_to_add_eV": {"r²SCAN+rVV10": 0.02}}, {"quantity": "reaction energy", "definition": "The energy of the path's end less that of the reactants apart. It's negative where the step releases energy. The product is the minimum in which this path ends, and may not be the lowest.", "eV": {"r²SCAN+rVV10": -2.35, "HSE06-D3(BJ)": -2.55, "rev-vdW-DF2": -2.02, "RPBE": -1.46, "ωB97M-V on a cluster": -2.5}, "agreement": "The slab's 3 methods with dispersion agree on the sign, and span 0.53 eV, or 23% of r²SCAN+rVV10's value. RPBE, without dispersion, has the same sign as r²SCAN+rVV10.", "zero_point_term_to_add_eV": {"r²SCAN+rVV10": 0.04}}], "rate_constants": {"about": "log₁₀ of rates in s⁻¹ over one saddle at one site, by harmonic transition-state theory. Each takes its method's energies, and r²SCAN+rVV10's quantum vibrations of the atoms that the zero-point terms cover, with those under 50 cm⁻¹ raised to that. The spread is that of the methods with dispersion. It isn't the whole error, since tunnelling, other paths, anharmonic motion and the other atoms' entropy are left out. None is given where a barrier is too low for the theory, or from a molecule that the method binds by under 3kT. They haven't been checked against measurements, and aren't rates of growth or etching.", "tables": [{"of": "From the gas over the saddle. It's for a free site and an ideal gas at 1 Torr, and holds while adsorbed molecules mostly desorb again. None is given where they would mostly fill the site.", "rates": [{"celsius": 300, "log10_per_second": {"r²SCAN+rVV10": 0.3, "HSE06-D3(BJ)": 1.2, "rev-vdW-DF2": -0.8, "RPBE": -5.5, "ωB97M-V on a cluster": -1.4}, "spread_in_decades": 2.6}, {"celsius": 400, "log10_per_second": {"r²SCAN+rVV10": 0.6, "HSE06-D3(BJ)": 1.3, "rev-vdW-DF2": -0.4, "RPBE": -4.4, "ωB97M-V on a cluster": -0.9}, "spread_in_decades": 2.2}, {"celsius": 500, "log10_per_second": {"r²SCAN+rVV10": 0.8, "HSE06-D3(BJ)": 1.4, "rev-vdW-DF2": -0.1, "RPBE": -3.6, "ωB97M-V on a cluster": -0.5}, "spread_in_decades": 1.9}]}, {"of": "From the adsorbed complex over the saddle. The molecule can desorb instead, so this doesn't rank gases by how readily they react.", "rates": [{"celsius": 300, "log10_per_second": {"r²SCAN+rVV10": 6.9, "HSE06-D3(BJ)": 6.2, "rev-vdW-DF2": 6.1, "RPBE": null, "ωB97M-V on a cluster": 4.0}, "spread_in_decades": 2.9}, {"celsius": 400, "log10_per_second": {"r²SCAN+rVV10": 7.7, "HSE06-D3(BJ)": 7.1, "rev-vdW-DF2": 7.0, "RPBE": null, "ωB97M-V on a cluster": 5.2}, "spread_in_decades": 2.5}, {"celsius": 500, "log10_per_second": {"r²SCAN+rVV10": 8.3, "HSE06-D3(BJ)": 7.8, "rev-vdW-DF2": 7.7, "RPBE": null, "ωB97M-V on a cluster": 6.1}, "spread_in_decades": 2.2}]}, {"of": "Backwards from the path's end over the saddle.", "rates": [{"celsius": 300, "log10_per_second": {"r²SCAN+rVV10": -9.4, "HSE06-D3(BJ)": -10.2, "rev-vdW-DF2": -7.6, "RPBE": -7.3, "ωB97M-V on a cluster": -12.4}, "spread_in_decades": 4.8}, {"celsius": 400, "log10_per_second": {"r²SCAN+rVV10": -6.2, "HSE06-D3(BJ)": -6.9, "rev-vdW-DF2": -4.7, "RPBE": -4.5, "ωB97M-V on a cluster": -8.8}, "spread_in_decades": 4.1}, {"celsius": 500, "log10_per_second": {"r²SCAN+rVV10": -3.8, "HSE06-D3(BJ)": -4.4, "rev-vdW-DF2": -2.5, "RPBE": -2.4, "ωB97M-V on a cluster": -6.1}, "spread_in_decades": 3.6}]}]}, "notes": ["HSE06-D3(BJ)'s values, and those on a cluster that build on them, are less sure, since the program warned of the adsorbed complex (dispersion reference change)."], "states": {"about": "All of these are r²SCAN+rVV10's, unless a key names another method. An atom's number is its place in the cell, and a bonded neighbour is any atom within about 1.3 times the sum of the covalent radii, which at a saddle can be a mere contact. Energies count from the surface before the step, with any arriving gas far away. An imaginary wavenumber is from DFT's curvature along a direction that the optimiser's model gave, so its size is a lower limit. Stiff vibrations are the harmonic ones above 1300 cm⁻¹, of the atoms around the reacting bonds alone. Bader's charges are left out where their basins were doubtful, and on a slab with covalent bonds between like atoms, where their signs can mislead. Löwdin's are on another scale, and are too positive by the electrons that their orbitals miss, as their mean shows. A slab's gap and edges are those of the whole thin slab at its k-points, surface states and underside included, so they aren't the material's own. Those points omit Γ, so they can overstate even the slab's gap, and serve only to compare states. Where a molecule has no bound empty level, its LUMO is a state of its box. The dipole is the whole cell's, and is positive where its positive end is on top.", "in_order": [{"state": "the surface before the step", "is": "a minimum", "bonded_neighbours_Å": {"Ge11": "Si12 2.42, Ge23 2.52, Ge27 2.52", "Si12": "Ge28 2.38, Ge24 2.38, Ge11 2.42"}, "loewdin_charges_e": {"Ge11": -0.14, "Si12": 0.28, "mean of all atoms": 0.03}, "gap_eV": {"r²SCAN+rVV10": 1.11, "HSE06-D3(BJ)": 1.48}, "band_edges_from_the_vacuum_eV": {"r²SCAN+rVV10": {"highest_filled": -5.08, "lowest_empty": -3.97}, "HSE06-D3(BJ)": {"highest_filled": -5.24, "lowest_empty": -3.75}}, "dipole_e_Å": 0.13}, {"state": "the arriving gas", "is": "a molecule of Si₂H₆", "lengths_Å": {"Si159–Si160": 2.34}, "stiff_vibrations_per_cm": [2209, 2214, 2215, 2216, 2224, 2225], "bonded_neighbours_Å": {"Si159": "H164 1.48, H165 1.48, H166 1.48, Si160 2.34", "Si160": "H163 1.48, H162 1.48, H161 1.48, Si159 2.34"}, "loewdin_charges_e": {"Si159": 0.4, "Si160": 0.4, "mean of all atoms": 0.05}, "homo_lumo_gap_eV": {"r²SCAN+rVV10": 7.19, "HSE06-D3(BJ)": 7.45}}, {"state": "the adsorbed complex", "is": "a minimum off the path, the lowest that was found with the gas whole, which may lie at another site", "energy_eV": -0.53, "lengths_Å": {"Si159–Si160": 2.34, "H163–Si12": 1.81, "Si160–Si12": 3.14}, "stiff_vibrations_per_cm": [1817, 2219, 2223, 2233, 2237, 2244], "bonded_neighbours_Å": {"Si12": "H163 1.81, Ge28 2.40, Ge24 2.40, Ge11 2.49", "Si159": "H166 1.48, H165 1.48, H164 1.48, Si160 2.34", "Si160": "H162 1.48, H161 1.48, H163 1.55, Si159 2.34", "H163": "Si160 1.55, Si12 1.81"}, "loewdin_charges_e": {"Si12": 0.28, "Si159": 0.4, "Si160": 0.49, "H163": -0.08, "mean of all atoms": 0.03}, "gap_eV": {"r²SCAN+rVV10": 1.47, "HSE06-D3(BJ)": 1.87}, "dipole_e_Å": 0.46, "other_bonds_since_the_reactants": "Si12–H163 formed"}, {"state": "the path's start", "is": "a minimum", "energy_eV": -0.49, "lengths_Å": {"Si159–Ge11": 3.74, "Si160–Si12": 2.96, "Si159–Si160": 2.34}, "other_bonds_since_the_reactants": "Si12–H161 formed"}, {"state": "the saddle", "is": "a saddle", "energy_eV": 0.13, "lengths_Å": {"Si159–Ge11": 2.61, "Si160–Si12": 2.48, "Si159–Si160": 2.48}, "angles_deg": {"Si160–Si159–Ge11": 82, "Si159–Si160–Si12": 100}, "imaginary_wavenumber_per_cm": 150, "stiff_vibrations_per_cm": [1435, 1935, 2126, 2179, 2200, 2207], "bonded_neighbours_Å": {"Ge11": "Ge23 2.49, Ge27 2.50, Si12 2.55, Si159 2.61", "Si12": "H161 1.65, Ge28 2.39, Ge24 2.40, Ge11 2.55, Si160 2.48", "Si159": "H166 1.49, H164 1.50, H165 1.53, Si160 2.48, Ge11 2.61", "Si160": "H163 1.49, H162 1.49, H161 1.74, Si159 2.48, Si12 2.48"}, "loewdin_charges_e": {"Ge11": -0.02, "Si12": 0.18, "Si159": 0.38, "Si160": 0.34, "mean of all atoms": 0.03}, "gap_eV": {"r²SCAN+rVV10": 1.55, "HSE06-D3(BJ)": 1.93}, "dipole_e_Å": 0.15, "other_bonds_since_the_reactants": "Si12–H161 formed"}, {"state": "the path's end", "is": "a minimum", "energy_eV": -2.35, "lengths_Å": {"Si159–Ge11": 2.37, "Si160–Si12": 2.33, "Si159–Si160": 4.22}, "stiff_vibrations_per_cm": [2195, 2202, 2206, 2208, 2214, 2215], "bonded_neighbours_Å": {"Ge11": "Si159 2.37, Si12 2.46, Ge23 2.46, Ge27 2.46", "Si12": "Si160 2.33, Ge28 2.41, Ge24 2.41, Ge11 2.46", "Si159": "H166 1.49, H165 1.49, H164 1.49, Ge11 2.37", "Si160": "H163 1.49, H162 1.49, H161 1.49, Si12 2.33"}, "loewdin_charges_e": {"Ge11": -0.05, "Si12": 0.08, "Si159": 0.43, "Si160": 0.4, "mean of all atoms": 0.03}, "gap_eV": {"r²SCAN+rVV10": 1.76, "HSE06-D3(BJ)": 2.16}, "dipole_e_Å": 0.19}]}, "structures": {"about": "Positions in Å of the reacting groups and the atoms that hold them, with the vacuum along +z. The slab is periodic in its plane, so two bonded atoms may be printed a cell apart. The minima and saddles are r²SCAN+rVV10's.", "the path's start": "Ge11 8.61 8.00 15.72; Si12 10.99 8.00 15.01; Ge23 8.13 6.11 14.13; Ge24 11.88 5.99 14.06; Ge27 8.13 9.89 14.13; Ge28 11.88 10.01 14.05; Si159 10.11 9.25 18.91; Si160 11.44 7.61 17.91; H161 11.90 8.15 16.52; H162 12.78 7.42 18.54; H163 10.81 6.29 17.68; H164 8.89 8.62 19.46; H165 10.90 9.85 20.02; H166 9.78 10.30 17.93", "the saddle": "Ge11 8.81 7.99 15.54; Si12 11.33 8.01 15.19; Ge23 8.10 6.06 14.12; Ge24 11.90 5.99 14.04; Ge27 8.11 9.93 14.12; Ge28 11.91 10.03 14.05; Si159 8.94 8.30 18.12; Si160 11.36 7.98 17.68; H161 12.50 7.93 16.36; H162 12.20 8.99 18.37; H163 11.79 6.63 18.12; H164 7.68 7.54 18.36; H165 9.58 8.07 19.49; H166 8.69 9.77 18.11", "the path's end": "Ge11 8.79 8.00 15.34; Si12 11.24 8.00 15.30; Ge23 8.13 6.01 14.06; Ge24 11.87 6.03 14.06; Ge27 8.13 9.99 14.06; Ge28 11.87 9.97 14.07; Si159 7.92 7.98 17.55; Si160 12.14 8.00 17.45; H161 13.63 8.00 17.36; H162 11.71 9.20 18.21; H163 11.72 6.79 18.20; H164 6.44 7.87 17.49; H165 8.47 6.82 18.31; H166 8.29 9.23 18.26"}, "run_times": ["relaxations with the learned potential PET-MAD and D3(BJ) (158 atoms): 51 s on 8 vCPUs (AMD EPYC).", "r²SCAN+rVV10 relaxation in our DFT code, with the learned potential PET-MAD choosing the steps, 6 runs (158 to 166 atoms): 195 to 553 s each on 16 vCPUs (AMD EPYC, Intel Xeon).", "r²SCAN+rVV10 single point in our DFT code, with a search for lower electronic states, 9 runs (158 to 166 atoms): 283 to 1,430 s each on 16 vCPUs (AMD EPYC, Intel Xeon).", "search for the step's paths with the learned potential PET-MAD and D3(BJ) (166 atoms): 4,268 s on 16 vCPUs (AMD EPYC).", "r²SCAN+rVV10 relaxation of a molecule in our DFT code, with the learned potential PET-MAD choosing the steps (8 atoms): 16 s on 8 vCPUs (AMD EPYC).", "r²SCAN+rVV10 single point of a molecule in our DFT code, with a search for lower electronic states (8 atoms): 25 s on 8 vCPUs (AMD EPYC).", "r²SCAN+rVV10 search for saddles and their ends in our DFT code, with the learned potential PET-MAD choosing the steps (166 atoms): 3,085 s on 16 vCPUs (AMD EPYC).", "rev-vdW-DF2 single point of a molecule in our DFT code, with a search for lower electronic states (8 atoms): 11 s on 8 vCPUs (AMD EPYC).", "RPBE single point of a molecule in our DFT code, with a search for lower electronic states (8 atoms): 6 s on 8 vCPUs (AMD EPYC).", "HSE06-D3(BJ) single point of a molecule in our DFT code, with a search for lower electronic states (8 atoms): 13 s on 8 vCPUs (AMD EPYC).", "rev-vdW-DF2 single point in our DFT code, with a search for lower electronic states (158 atoms): 185 s on 16 vCPUs (AMD EPYC).", "RPBE single point in our DFT code, with a search for lower electronic states (158 atoms): 304 s on 16 vCPUs (Intel Xeon).", "a run of our DFT code that needed more memory (158 atoms): 569 s on 16 vCPUs (AMD EPYC).", "HSE06-D3(BJ) single point in our DFT code, with a search for lower electronic states (158 atoms): 42 s on one H100.", "rev-vdW-DF2 single points on 3 structures in our DFT code, with a search for lower electronic states (166 atoms): 885 s on 16 vCPUs (Intel Xeon).", "RPBE single points on 3 structures in our DFT code, with a search for lower electronic states (166 atoms): 3,028 s on 16 vCPUs (Intel Xeon).", "HSE06-D3(BJ) single points on 3 structures in our DFT code, with a search for lower electronic states (166 atoms): 126 s on one H100.", "r²SCAN+rVV10 force constants by finite differences in our DFT code, 4 runs (158 to 166 atoms): 982 to 4,340 s each on 16 vCPUs (AMD EPYC, Intel Xeon).", "r²SCAN+rVV10 force constants by finite differences in our DFT code (8 atoms): 80 s on 8 vCPUs (AMD EPYC).", "single points of a molecule or a capped cluster in HSE06-D3(BJ), ωB97M-V, r²SCAN+rVV10, in a triple-zeta basis, in our DFT code, 2 runs (8 to 21 atoms): 5 to 51 s each on 8 vCPUs (AMD EPYC, Intel Xeon).", "single points of a molecule or a capped cluster in HSE06-D3(BJ), ωB97M-V, r²SCAN+rVV10, in a triple-zeta basis, in our DFT code, 3 runs (29 atoms): 42 to 59 s each on 16 vCPUs (AMD EPYC, Intel Xeon)."]}